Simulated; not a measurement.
{"formula": "C11H10N2", "space_group": "P-1", "property": "Bader charges", "method": {"name": "r²SCAN+rVV10, with Bader's analysis of the density", "program": "our DFT code", "known_error": "In our tests on over 100 crystals, our DFT code's and VASP's mean charges of an element differed by 0.01 e in the median, and by about 0.3 e at most, in perchlorates, where our DFT code's match a calculation with all the electrons."}, "notes": ["Sites are numbered by element in the order of the structure's list, and are given only where an element's atoms differ by 0.05 e or more.", "A Bader charge is not an oxidation state: in a salt it's usually smaller, and in an alloy it also counts how the atoms share the space.", "Our own script averages the atoms' charges, and gives any maximum of the density on a bond between two like atoms of a non-metal or metalloid to those atoms.", "The remaining notes are on the crystal's structure and ground state.", "In a crystal of molecules, the gap in r²SCAN+rVV10 was typically 35 to 45% narrower than by G₀W₀ in our tests."], "values": {"mean_charges_e": {"C": 0.19, "H": 0.07, "N": -1.35}, "charges_of_unlike_sites_e": {"C1": 0.36, "C2": 1.06, "C3": -0.09, "C4": 0.32, "C5": 0.42, "C6": 0.02, "C7": -0.02, "C8": 0.0, "C9": -0.01, "C10": -0.02, "C11": -0.01, "H1": 0.26, "H2": 0.14, "H3": 0.06, "H4": 0.06, "H5": 0.02, "H6": 0.03, "H7": 0.03, "H8": 0.01, "H9": 0.02, "H10": 0.02, "N1": -1.44, "N2": -1.27}, "mean_basin_volumes_Å3": {"C": 10.7, "H": 6.7, "N": 13.7}}, "structure": {"cell": {"a": 7.427, "b": 7.751, "c": 8.715, "alpha": 98.84, "beta": 98.48, "gamma": 117.64}, "sites": [["C", "2i", 0.0055, 0.0802, 0.2771], ["C", "2i", 0.0298, 0.3736, 0.6518], ["C", "2i", 0.0376, 0.0929, 0.7405], ["C", "2i", 0.1889, 0.4345, 0.9076], ["C", "2i", 0.1903, 0.605, 0.872], ["C", "2i", 0.2771, 0.4328, 0.0582], ["C", "2i", 0.2803, 0.7817, 0.9933], ["C", "2i", 0.3675, 0.6099, 0.1791], ["C", "2i", 0.3674, 0.784, 0.1466], ["C", "2i", 0.4611, 0.6144, 0.3455], ["C", "2i", 0.4608, 0.9723, 0.279], ["H", "2i", 0.0264, 0.2288, 0.2924], ["H", "2i", 0.0542, 0.711, 0.4706], ["H", "2i", 0.2761, 0.2989, 0.0816], ["H", "2i", 0.2812, 0.9152, 0.9692], ["H", "2i", 0.3719, -0.0299, 0.6715], ["H", "2i", 0.3646, 0.6223, 0.4273], ["H", "2i", 0.3823, 0.2543, 0.6036], ["H", "2i", 0.3851, 0.9452, 0.3781], ["H", "2i", 0.4444, 0.0903, 0.2361], ["H", "2i", 0.4725, 0.4792, 0.3462], ["N", "2i", 0.0836, 0.2849, 0.7636], ["N", "2i", 0.0909, 0.5621, 0.7116]], "relaxed_in": "r²SCAN+rVV10", "starting_structure": "a measured one from the Crystallography Open Database"}, "ground_state": {"method": "r²SCAN+rVV10", "program": "our DFT code", "energy_above_hull_meV_per_atom": 260, "magnetic_order": "none"}, "notes_on_the_results": {"notes": ["The remaining notes are on the crystal's structure and ground state.", "Its volume ends 6% smaller than in the measured structure from which it began. The calculation leaves out thermal and zero-point expansion."]}, "run_times": {"this_property": ["Our DFT code, r²SCAN+rVV10 single point with Bader charges (46 atoms, 100 k-points): 27 s on 16 vCPUs (AMD EPYC)."]}}